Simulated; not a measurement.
{"formula": "TeO2", "space_group": "C2/c", "property": "large polarons", "method": {"name": "r²SCAN+rVV10, by Fröhlich's model and Feynman's solution of it, from the band masses, the Born charges and the vibrations at Γ, with the response to a field in r²SCAN", "program": "dft", "known_error": "In our tests on six simple semiconductors and halides, the electrons' coupling lay within 20% of the value that follows from measurements in five (listed by Devreese, arXiv:cond-mat/0004497) and was half of it in CuCl (whose measured phonon we took from memory), and holes, edges of d or f bands and compounds of Pb, Bi or Po weren't tested."}, "notes": ["Spin–orbit coupling is left out. Where an edge is made of the levels of Te, other than s levels, it can change that carrier's mass severalfold, and the other values change with the mass.", "Masses are in electron masses, at the polar phonons' energy from each band edge, and α is the Fröhlich coupling. The model leaves out short-range forces, which can trap a carrier whatever its α.", "Here k is in the reciprocal vectors of the cell that is given.", "The remaining notes are on the crystal's structure and ground state.", "The gap in r²SCAN+rVV10 is typically 20 to 30% too narrow, by our tests."], "structure": {"cell": {"a": 7.236, "b": 4.925, "c": 5.256, "beta": 101}, "sites": [["Te", "4e", 0, 0.1785, 0.25], ["O", "8f", 0.1559, 0.0791, 0.6155]], "relaxed_in": "r²SCAN+rVV10", "starting_structure": "a calculated one from the Alexandria database"}, "values": {"electron_frohlich_coupling": 1.3, "electron_polaron_binding_meV": 90, "electron_polaron_mass_m_e": 0.68, "hole_frohlich_coupling": 1.87, "hole_polaron_binding_meV": 131, "hole_polaron_mass_m_e": 1.6, "mean_longitudinal_polar_phonon_meV": 68}, "ground_state": {"method": "r²SCAN+rVV10", "program": "dft", "energy_above_hull_meV_per_atom": 11, "magnetic_order": "none"}, "notes_on_the_results": {"notes": ["ε∞ is 4.49 and ε₀ is 11.2, and 1/ε∞ − 1/ε₀, as a mean over directions, is 0.122. The longitudinal polar modes that screen most lie between 46 and 89 meV.", "Electrons, at a point near k = (0.61, 0.02, 0.1): the conductivity mass is 0.52, and α uses ⟨√m⟩² = 0.57. Summed over the polar modes, α is 1.30, and with a mean phonon of 68 meV the length √(ħ/2mω) is 9.9 Å. The polaron is bound by 90.2 meV, and its mass is 0.68. With the band's anisotropy, the coupling is taken to add to the polaron's mass as α = 1.48 would in a round band. By direction and band, the masses run from about 0.34 to 1.3 or more, so one mass stands for them only roughly.", "Holes, at Γ: the conductivity mass is 1.0, and α uses ⟨√m⟩² = 1.2. Summed over the polar modes, α is 1.87, and with a mean phonon of 68 meV the length √(ħ/2mω) is 6.8 Å. The polaron is bound by 131 meV, and its mass is 1.6. With the band's anisotropy, the coupling is taken to add to the polaron's mass as α = 2.35 would in a round band. By direction and band, the masses run from about 0.50 to 2.6 or more, so one mass stands for them only roughly.", "The remaining notes are on the crystal's structure and ground state.", "The crystal lies 11 meV per atom above another structure of this formula, a measured one (COD 1530871) in space group P4_32_12, whose strongest bonds, judged by their lengths, form a three-dimensional network."]}, "run_times": {"this_property": ["r²SCAN+rVV10 finite-difference Γ-point phonons with their ground state (6 atoms, 128 k-points): 23 s on 16 vCPUs (AMD EPYC).", "r²SCAN DFPT permittivity and Born charges with their ground state (6 atoms, 128 k-points, further k-points of its own for the field's response): 8 s on 16 vCPUs (AMD EPYC).", "r²SCAN+rVV10 single point with band energies (6 atoms, 128 k-points, bands at 393 k-points): 8 s on 16 vCPUs (AMD EPYC).", "r²SCAN+rVV10 single point with band energies, 2 runs (6 atoms, 128 k-points): 6 s (bands at 1 k-point) and 7 s (bands at 105 k-points) on 4 vCPUs (AMD EPYC).", "Together these used 11 vCPU-minutes."]}}